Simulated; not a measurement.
{"property": "capture of carriers at a defect's level", "host": "Hf₀.₅Zr₀.₅O₂ in hafnia's polar orthorhombic form, with Hf and Zr in alternate (001) planes", "formula": "HfZrO4", "space_group": "Pc", "defect": "Ti on a site of Hf next to an interstitial H", "symbol": "Ti_Hf–H_i", "level": "(0/-1)", "method": "Every value is calculated by DFT, and not measured, in our plane-wave PAW DFT code. Each is under its method's name: the screened hybrid HSE06; DD-r²SCAN, which is r²SCAN with a share of 1/ε∞ = 0.205 of unscreened exact exchange; the middle-range hybrid HISS; or plain r²SCAN, whose gap is too narrow. The cell has 144 sites, on r²SCAN's lattice, with one mean-value k-point and smooth cutoffs centred on 510 eV (HSE06 and HISS) and 540 eV (DD-r²SCAN and r²SCAN). Each charge's start came from a search of many sites, shapes and spins in r²SCAN and HSE06, on an earlier build. HSE06 relaxed those starts. To find two states that a downhill path joins, one charge's structure is then given the other charge and relaxed. Each method relaxed both states at those spins, and followed each along the line through the minima, with closed shells kept unpolarised. Lower electronic states were searched for at both minima's structures, and not at the other points. The points take a looser SCF tolerance than the default, which moved a test's energy by under 0.2 meV. Where the carrier leaves its orbital on the defect, the difference of the two curves is extended as a straight line. Levels have Kumagai and Oba's correction (Phys. Rev. B 89, 195205), and count from that method's own band edges. The ions beyond the cell are added, as a second vibration that a point charge displaces, to the relaxation energies, Huang–Rhys factors, light, barriers and cross-sections. Cross-sections follow Alkauskas, Yan and Van de Walle (Phys. Rev. B 90, 075202), on each method's anharmonic curves. All take HSE06's electron–phonon coupling with the bands within 26 meV of the edge, uncorrected for the cell's charge, and a point charge's Sommerfeld factor at HSE06's harmonic mean mass. That analysis is by our own code. There is no spin–orbit coupling, dispersion term, vibrational entropy or narrowing of the gap by vibrations.", "lab_check": {"result": "This kind missed most of the marks that were set before it was compared with measurements. Only its levels passed. The figures are HSE06's, mostly for Si, Ge and GaN, and no gate oxide or silicon nitride was checked.", "levels": "Passed in HSE06 and DD-r²SCAN, and missed in the other two. 55 of 57 were found, and missed by 0.13 eV on average (10% of the gap), and by up to 0.67. DD-r²SCAN's missed by 0.13, HISS's by 0.18 and r²SCAN's by 0.28. Differences within a host missed by 0.14 eV, which is 90% of their mean size, though those over 0.2 eV had the right sign in 93% of pairs. The only three in oxides (Ga₂O₃ and ZnO) were all about 0.4 eV too shallow (34 to 71% of their depth). HSE06's gaps of GaN and AlN are 8% too narrow, and the other hybrids' 5 to 16% too wide. Oxides' gaps may be further off.", "relaxation_energies": "Missed. 20 were too large by 0.17 eV on average (53% of the measured mean), as an offset and not a factor, and the other hybrids' were larger still. In GaN about 0.07 eV of that comes from how the measured ones are defined. Changes within a host were good to 28%, and those over 0.1 eV had the right sign in 96% of pairs. Ten phonon energies were 37% too low, largely as they leave out the ions beyond the cell.", "light": "Missed. All 16 energies were too low, by 0.45 eV on average (17%; DD-r²SCAN's missed by 12% and HISS's by 11%) and by up to 1.3 in ZnO, though changes over 0.2 eV within a host all had the right sign. Ten widths in GaN were within 11% on average, but their order was unreliable.", "cross_sections": "Missed badly. 30 of 44 got a value. The 16 that release under three times their relaxation energy were off by a median factor of 10, and by up to 10⁵. The other 14 were off by a median factor of about 6,000, and by up to 10¹⁰ or more, nearly all too low, as were all 7 at attractive centres.", "barriers": "Missed. The cross-sections' own had a value for only 11, which missed by 0.02 eV on average, or as much as their size. Of the 16 classical barriers on the curves, 8 were under 0.1 eV, and the rest were 0.12 to 2.3 eV. So a high barrier or a small cross-section here doesn't show that the real capture is slow."}, "known_error": "A random sample, of 69 levels of 25 defects, was repeated in HSE06 in a cell about twice as large, at one k-point. In gaps over 2 eV the levels moved by 0.3% of the gap on average, the relaxation energies by 1.5% of their mean and the barriers by 5% of theirs. In narrower gaps those were 1.3%, 7% and 27%, the last mostly in a few cases. Cross-sections typically moved under twofold, but at worst by over 10⁵ (in Ge). By the later, fuller set of those repeats, about one in nine distances between the minima, and one in seven Huang–Rhys factors, moved by 10% or more. Searching 26 crossings in all coordinates changed their barriers by about 20% of their mean, and lowered 5 by over 0.1 eV. In a small cell, VASP's HSE06 repeated 172 sums of the two relaxation energies to 0.3% of their mean in the wider gaps, and to 0.5% in the narrower. In one more it ended in another electronic state, and was 55% higher. A barrier that rests on an extended curve is rough. Searching 61 defects again, with three times the random moves, found a lower state at 7 of their 183 stable charges (4%).", "definitions": "Q is the mass-weighted distance along the straight line from the higher charge's minimum (x = 0) to the lower's (x = 1). A charge's relaxation energy is its energy at the other's structure above its own minimum. Its phonon energy is from the cell's curvature along Q about that minimum, and its Huang–Rhys factor counts the phonons in its relaxation. A barrier on the curves is the least classical energy at which the two states meet, with the carrier at its band's edge. Tunnelling or a crossing off the line can make a real activation energy far lower, and a repulsive centre's field adds to it. Marcus's is (released − λ)²/4λ, for the mean relaxation energy λ, where the two are within twofold. A capture is inverted if it releases more than the final charge's relaxation energy. Light's energies are vertical ones, between the level and that band's edge. They're given where they lie in the gap and both charges keep the carrier on the defect, and don't show that it glows. A width is at half height, for a Gaussian. It takes one vibration along the line for all those in the cell, and so is narrower than they would give wherever soft and stiff ones both take part. A cross-section is for direct capture by many phonons alone, into one final structure, and is the coefficient over √(3kT/m), with the density-of-states mass. It leaves out capture through excited or hydrogen-like states, other vibrations, Auger capture and light, so a real one can be far larger. The carrier is taken to be in its band, though many oxides trap holes by themselves. A host's atom between the sites, with an empty site beside it, has sometimes just swung aside by about 1 Å, with its bonds whole. A small v is a vacancy.", "notes_with_values_in_HSE06_unless_they_name_another_method": ["In this host HSE06 traps a hole with no defect, about 0.35 eV from its band's edge. So a defect binds one only by as much as its level is deeper than that.", "Some of these results are doubtful; see the notes after them."], "band_gap_eV": {"HSE06": 5.62, "DD-r²SCAN": 6.33, "HISS": 6.49, "r²SCAN": 4.47}, "level_above_valence_band_eV": {"HSE06": 5.67, "DD-r²SCAN": 6.19, "HISS": 6.58, "r²SCAN": 4.68}, "distance_between_the_minima_u½Å": {"HSE06": 3.31, "DD-r²SCAN": 3.36, "HISS": 3.23, "r²SCAN": 3.17}, "longest_move_of_an_atom_Å": {"HSE06": 0.35, "DD-r²SCAN": 0.36, "HISS": 0.34, "r²SCAN": 0.34}, "part_of_each_relaxation_energy_from_ions_beyond_the_cell_eV": 0.29, "states": [{"charge": 0, "net_spin_μB": 1, "structure_in_HSE06": "One H lies between the sites, with 1 O at 0.97 Å. One Ti lies on a 7-fold site of Hf, with 7 O at 2.07 to 2.36 Å and 1 H at 2.31 Å. Those two atoms are 2.31 Å apart.", "relaxation_energy_eV": {"HSE06": 1.38, "DD-r²SCAN": 1.46, "HISS": 1.53, "r²SCAN": 1.11}, "phonon_energy_meV": {"HSE06": 31, "DD-r²SCAN": 32, "HISS": 33, "r²SCAN": 30}, "Huang_Rhys_factor": {"HSE06": 38.0, "DD-r²SCAN": 40.0, "HISS": 41.0, "r²SCAN": 31.0}}, {"charge": -1, "net_spin_μB": 0, "structure_in_HSE06": "One H lies between the sites, with 1 O at 0.96 Å. One Ti lies 0.49 Å from a 7-fold site of Hf, with 6 O at 1.97 to 2.28 Å, 1 H at 2.37 Å and 1 Zr at 2.87 Å. Those two atoms are 2.37 Å apart.", "relaxation_is_a_rough_one_from_an_extended_curve_in": "r²SCAN", "relaxation_energy_eV": {"HSE06": 0.85, "DD-r²SCAN": 0.95, "HISS": 0.79, "r²SCAN": 0.75}, "phonon_energy_meV": {"HSE06": 32, "DD-r²SCAN": 33, "HISS": 31, "r²SCAN": 29}, "Huang_Rhys_factor": {"HSE06": 21.0, "DD-r²SCAN": 24.0, "HISS": 19.0, "r²SCAN": 20.0}}], "electron_capture": {"reaction": "Ti_Hf–H_i(0) + e⁻ → Ti_Hf–H_i(-1)", "centre": "neutral", "energy_released_eV": {"HSE06": -0.05, "DD-r²SCAN": 0.14, "HISS": -0.09, "r²SCAN": -0.21}, "Marcus's_barrier_eV": {"HSE06": 0.3, "DD-r²SCAN": 0.23, "HISS": 0.33, "r²SCAN": 0.35}, "absorbed_light_that_frees_the_carrier_eV": {"HSE06": 1.33, "DD-r²SCAN": 1.6, "HISS": 1.45, "r²SCAN": 0.91}, "direct_multiphonon_cross_section_at_300_K_cm²": {"HSE06": 9.6e-21, "DD-r²SCAN": 1.9e-19, "HISS": 1.8e-20, "r²SCAN": 1.9e-21}, "its_range_among_the_hybrids_in_decades": 1.3, "in_HSE06": {"coupling_eV_per_u½Å": 0.021, "coupling_taken_at": "Ti_Hf–H_i(-1)", "Sommerfeld_factor_at_300_K": 1.0, "coefficient_at_300_K_cm³_per_s": 8.3e-14, "cross_section_cm²": {"150 K": "under 1e-24", "450 K": 4.4e-19}, "its_activation_energy_near_300_K_eV": 0.29}}, "hole_capture": {"reaction": "Ti_Hf–H_i(-1) + h⁺ → Ti_Hf–H_i(0)", "centre": "attractive", "energy_released_eV": {"HSE06": 5.67, "DD-r²SCAN": 6.19, "HISS": 6.58, "r²SCAN": 4.68}, "barrier_on_the_curves_eV": {"HSE06": "over 2.5", "DD-r²SCAN": "over 2.5", "HISS": "over 2.5", "r²SCAN": "over 2.5"}, "Marcus's_barrier_eV": {"HSE06": "over 2.5", "DD-r²SCAN": "over 2.5", "HISS": "over 2.5", "r²SCAN": "over 2.5"}, "emitted_light_eV": {"HSE06": 4.29, "DD-r²SCAN": 4.73, "HISS": 5.05, "r²SCAN": 3.56}, "its_width_at_0_K_eV": {"HSE06": 0.53, "DD-r²SCAN": 0.55, "HISS": 0.59, "r²SCAN": 0.49}, "doubts_on_the_cross_section": "In HSE06 the capture releases over three times its relaxation energy, where one vibration gives far too little, and other routes usually take over. The coupling along the line is very weak, as it is where symmetry forbids it, so other vibrations, or a band just past the edge, may carry the capture. An attractive centre often captures much faster through its hydrogen-like states.", "direct_multiphonon_cross_section_at_300_K_cm²": {"HSE06": "under 1e-24", "DD-r²SCAN": "under 1e-24", "HISS": "under 1e-24", "r²SCAN": "under 1e-24"}, "in_HSE06": {"coupling_eV_per_u½Å": 0.0008, "coupling_taken_at": "Ti_Hf–H_i(-1)", "Sommerfeld_factor_at_300_K": 9.0}}, "agreement_between_methods": {"the_level_lies": {"outside the gap": "HSE06, HISS and r²SCAN", "in the gap's upper half": "DD-r²SCAN"}, "the_lower_barrier_on_the_curves_is": {"the electron's": "HSE06, DD-r²SCAN, HISS and r²SCAN"}, "the_electron's_capture_is": {"not inverted": "HSE06, DD-r²SCAN, HISS and r²SCAN"}, "the_hole's_capture_is": {"inverted": "HSE06, DD-r²SCAN, HISS and r²SCAN"}, "range_of_λ_among_the_hybrids_as_percent_of_its_mean": 8}, "atoms_in_HSE06": {"orbital_that_takes_the_carrier": "By Löwdin's projections at x = 0.5 and one k-point, which can make like atoms differ, it has 65% on Ti1 (mostly d) and 13% on Zr2 (mostly d), and 3% on the half of the atoms that is furthest from the defect.", "bonds_and_near_distances_that_change_most_Å_from_0_to_-1": ["O8–Ti1 2.361 → 2.885", "Zr2–Ti1 3.275 → 2.869", "O4–Ti1 2.079 → 2.225", "O1–Ti1 2.144 → 2.279", "Zr3–O6 2.228 → 2.103", "O2–Ti1 2.071 → 1.972"], "columns": "atom | place at x = 0, in Å from the defect's middle | move to x = 1, in Å | moments at x = 0 and 1, in μB | Bader charges likewise", "nearest_atoms": ["Ti1 | 0.07 1.13 0.20 | 0.30 -0.06 0.17 | 0.87 0.00 | 2.10 1.82", "H1 | -0.07 -1.13 -0.20 | 0.00 -0.05 0.03 | 0.00 0.00 | 0.57 0.56", "O1 | -0.84 -0.66 -0.54 | 0.03 -0.01 0.04 | 0.01 0.00 | -1.31 -1.31", "O2 | 0.49 0.03 1.91 | -0.04 -0.02 0.13 | 0.00 0.00 | -1.35 -1.35", "O3 | 1.05 2.38 -1.14 | 0.03 -0.03 0.04 | 0.01 0.00 | -1.38 -1.40", "O4 | -1.40 2.00 1.38 | 0.01 0.00 -0.04 | 0.02 0.00 | -1.37 -1.38", "O5 | 0.98 -2.66 -1.17 | 0.00 -0.05 -0.01 | 0.00 0.00 | -1.40 -1.40", "O6 | 1.23 2.41 1.40 | -0.04 0.18 0.08 | 0.02 0.00 | -1.37 -1.38", "O7 | 1.70 -0.01 -0.61 | -0.01 -0.11 -0.11 | 0.01 0.00 | -1.37 -1.37", "O8 | -1.62 2.02 -1.18 | -0.12 0.12 -0.09 | 0.01 0.00 | -1.37 -1.34", "Zr1 | -0.35 -1.73 -2.54 | 0.01 0.02 0.02 | 0.00 0.00 | 2.72 2.72", "O9 | 1.23 -2.67 1.35 | -0.01 0.01 0.00 | 0.00 0.00 | -1.39 -1.40", "O10 | -1.63 -3.00 -1.17 | 0.00 0.01 0.01 | 0.00 0.00 | -1.39 -1.40", "Hf1 | -2.72 -1.72 0.14 | 0.01 0.01 0.00 | 0.00 0.00 | 2.78 2.77", "Zr2 | 2.26 1.00 2.64 | -0.04 0.02 -0.06 | 0.01 0.00 | 2.74 2.51", "Zr3 | -0.36 3.36 2.64 | -0.03 0.01 0.00 | 0.01 0.00 | 2.74 2.72"]}, "curves_in_HSE06": {"columns": "x | Q in u½Å | the cell's energy in eV above its own minimum, of Ti_Hf–H_i(0) | of Ti_Hf–H_i(-1). Brackets mark a point that the curve leaves out, as one charge's electrons are changing their state there or before it, and a dash one that wasn't obtained.", "points": ["-1.17 | -3.87 | 2.669 | –", "-0.92 | -3.03 | 1.451 | –", "-0.64 | -2.12 | 0.637 | (1.351)", "-0.34 | -1.14 | 0.168 | 0.858", "0.00 | 0.00 | 0.000 | 0.561", "0.25 | 0.83 | 0.076 | 0.414", "0.50 | 1.66 | 0.288 | 0.249", "0.75 | 2.48 | 0.622 | 0.077", "1.00 | 3.31 | 1.089 | 0.000", "1.35 | 4.46 | 2.017 | 0.187", "1.61 | 5.34 | 2.985 | 0.625", "1.89 | 6.26 | 4.292 | 1.422", "2.17 | 7.18 | 5.929 | 2.622"]}, "host_crystal": {"primitive_cell_Å": ["0.0000 5.0511 0.0000", "-0.0077 0.0000 5.0781", "5.2654 0.0000 -0.0080"], "supercell_matrix": [[-2, 1, -1], [1, -2, -1], [-1, -2, 1]], "nearest_image_Å": 12.5, "means_over_directions_in_r²SCAN": {"optical_permittivity": 4.88, "static_permittivity": 23.6, "mean_longitudinal_optical_phonon_meV": 83}, "masses_of_one_band_and_valley_in_HSE06": {"electron": {"density_of_states": 1.8, "harmonic_mean": 1.8}, "hole": {"density_of_states": 2.5, "harmonic_mean": 1.7}}}, "notes_on_the_results": {"notes_with_values_in_HSE06_unless_they_name_another_method": ["This Ti_Hf–H_i(-1) lies 1.02 eV above the lowest that was found at that charge, and so is metastable. The level between the two charges' lowest states is at 4.65 eV from the valence band's edge.", "Ti_Hf–H_i(-1) is never the lowest charge (a negative U), by at least 0.39 eV: 0 and -2 are equal at 4.26 eV from the valence band's edge.", "At its own structure Ti_Hf–H_i(-1) has a lower electronic state than the one whose values are given: by 0.19 eV in HSE06 (net spin 2 μB), 0.33 eV in DD-r²SCAN (net spin 2 μB), 0.47 eV in HISS (net spin 2 μB) and 0.09 eV in r²SCAN (net spin 2 μB).", "At the other charge's structure Ti_Hf–H_i(-1) has a lower electronic state than the one whose values are given: by 0.79 eV in HSE06 (net spin 2 μB), 1.07 eV in DD-r²SCAN (net spin 2 μB) and 0.94 eV in HISS (net spin 2 μB).", "In HSE06, HISS and r²SCAN the level lies outside the gap, so one of the two charges would give up its carrier to a band.", "With no defect, this host traps electrons in HSE06, and this level is little deeper than that, if at all. "]}, "run_times": ["HSE06 relaxation and search for lower electronic states in our DFT code, 4 runs (145 atoms): 31 to 63 s each on one H100.", "HSE06 in our DFT code: both charges' relaxations, the points of both curves, and the searches for lower electronic states (145 atoms): 302 s on one H100.", "HSE06 relaxation of the perfect supercell, and band edges in the primitive cell, in our DFT code (144 atoms): 24 s on one H200.", "HSE06 electron–phonon couplings with the band edges in our DFT code (145 atoms): 75 s on one H100.", "DD-r²SCAN in our DFT code: both charges' relaxations, the points of both curves, and the searches for lower electronic states (145 atoms): 328 s on one H100.", "DD-r²SCAN relaxation of the perfect supercell, and band edges in the primitive cell, in our DFT code (144 atoms): 24 s on one H200.", "HISS in our DFT code: both charges' relaxations, the points of both curves, and the searches for lower electronic states (145 atoms): 403 s on one H100.", "HISS relaxation of the perfect supercell, and band edges in the primitive cell, in our DFT code (144 atoms): 34 s on one H200.", "r²SCAN in our DFT code: both charges' relaxations, the points of both curves, and the searches for lower electronic states (145 atoms): 1,353 s on 32 vCPUs (Intel Xeon 6975P-C).", "r²SCAN relaxation of the perfect supercell, and band edges in the primitive cell, in our DFT code (144 atoms): 17 s on 32 vCPUs (AMD EPYC)."]}